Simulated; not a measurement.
{"formula": "TbFe(CN)6·4H2O", "space_group": "Cmcm", "property": "relaxed structure and formation energy", "method": {"name": "r²SCAN+rVV10", "program": "our DFT code", "known_error": "On molecular and organic crystals with hydrogen in our tests, none with a Hubbard U, it put 14 formation energies 0.1 eV per atom below their measured enthalpies, and made volumes 5% too small, on average. Its competing phases and elements may have used any of our builds. Put on one zero, their energies agreed within 0.13 meV per atom in nine of ten, but about one magnetic run in fifty ended in another state."}, "notes": ["A learned potential took the relaxation's first steps, and DFT finished it. No distortion of lower symmetry was looked for, except any that an order of spins or orbitals brings, so the crystal may be unstable against one.", "The hull is built from a list of measured and predicted phases of these elements, in the same method. Most of those were relaxed by a learned potential and then loosely by DFT, which in a few left the potential's cell as it was.", "The formation energy leaves out zero-point energy, which matters with so much hydrogen.", "A label such as C1 counts that element's sites, in the structure's order.", "Our list of phases has no other structure of this formula, so none was compared.", "Tb is calculated as trivalent, with its 4f electrons held in the core, so their moment and levels are left out. Its PAW file is pslibrary's, regenerated with an added f projector that was set by agreement with VASP.", "Holding 4f in the core leaves false steps in formation energy from one lanthanide to the next. In our tests against measurement, and relative to La₂O₃, the sesquioxides in plain r²SCAN are bound too weakly by 0.4 eV for each Pr, 0.25 for Nd and 0.1 for Sm, and too strongly by up to 0.1 for Tb to Er and 0.2 for Tm. Gd's and Lu's, with 4f in the valence, are 0.15 and 0.2 too weak on that scale. The steps are smaller in alloys. The energy above the hull mostly cancels these steps. A frozen 4f shell overstates the lanthanides' contraction. In our r²SCAN tests against measured cells, insulators' volumes were typically 2% too large with Pr or Nd and 1 to 2% too small with Dy to Tm, against 0.5% too large with Y, La or Lu. Tb's filled 4f level can really lie above the anions' bands, and narrow the gap greatly. Tb₂O₃'s measured optical gap is 3.8 eV (quoted by Gillen et al., arXiv:1208.0503), while in our test HSE06 gave 5.1 with Tb's 4f shell frozen.", "Without a U, the gap in r²SCAN+rVV10 of a compound with moments on an open d shell can be several times too narrow.", "r²SCAN+rVV10 can choose the wrong magnetic order, or give one to a crystal that really has none."], "caution": "Some of these results are doubtful; see the notes after them.", "structure": {"cell": {"a": 7.35, "b": 12.605, "c": 13.34}, "sites": [["Tb", "4c", 0, 0.3208, 0.25], ["Fe", "4a", 0, 0, 0], ["C", "8f", 0, 0.1387, 0.0544], ["C", "16h", 0.186, 0.0461, 0.589], ["O", "8f", 0, 0.3466, 0.6028], ["O", "8g", 0.2466, 0.7094, 0.25], ["N", "8f", 0, 0.2233, 0.0893], ["N", "16h", 0.1988, 0.4244, 0.1415], ["H", "8f", 0, 0.3158, 0.5358], ["H", "8f", 0, 0.4228, 0.5943], ["H", "16h", 0.1731, 0.3079, 0.691]], "relaxed_in": "r²SCAN+rVV10", "before_relaxation": {"source": "a calculated one from the Open Quantum Materials Database", "space_group": "Cmcm", "cell": {"a": 7.304, "b": 12.496, "c": 13.484}, "sites": [["Tb", "4c", 0, 0.3241, 0.25], ["Fe", "4a", 0, 0, 0], ["C", "8f", 0, 0.1381, 0.0579], ["C", "16h", 0.1877, 0.0409, 0.5901], ["O", "8f", 0, 0.334, 0.6018], ["O", "8g", 0.241, 0.7143, 0.25], ["N", "8f", 0, 0.2246, 0.0917], ["N", "16h", 0.1955, 0.4304, 0.1431], ["H", "8f", 0, 0.3003, 0.5355], ["H", "8f", 0, 0.4113, 0.5915], ["H", "16h", 0.1651, 0.301, 0.6904]]}}, "values": {"formation_energy_eV_per_atom": -0.561, "energy_above_hull_meV_per_atom": 261, "band_gap_eV": 0.77, "gap_is_direct": false, "least_direct_gap_eV": 0.86, "density_g_per_cm3": 2.38, "volume_Å3_per_atom": 11.88, "magnetic_order_without_4f_moments": "antiferromagnetic", "kind_of_order_is_decided_in_this_method": false, "net_moment_without_4f_moments_μB_per_formula_unit": 0.0, "dimensions_of_bonding": 3, "is_polar": false, "nearest_neighbours_Å": {"O–H": 0.97, "C–N": 1.16, "Fe–C": 1.89, "Tb–O": 2.33}, "neighbours": {"Tb": "2 O at 2.33 Å and 6 N (4 at 2.44 and 2 at 2.47 Å) [TbO₂N₆ square antiprism]", "Fe": "6 C (2 at 1.89 and 4 at 1.90 Å) [FeC₆ octahedron]", "C1 and C2": "1 N at 1.16 Å and 1 Fe at 1.89 to 1.90 Å (N–C–Fe 178 to 179°)", "O1": "2 H at 0.97 Å (107° apart)", "O2": "2 H at 0.98 Å (107° apart) and 1 Tb at 2.33 Å", "N1 and N2": "1 C at 1.16 Å and 1 Tb at 2.44 to 2.47 Å", "H1": "1 O at 0.97 Å, facing 1 N at 2.04 Å (O–H···N 169°)", "H2": "1 O at 0.97 Å, facing 2 N at 2.50 Å (O–H···N 137°)", "H3": "1 O at 0.98 Å, facing 1 O at 1.80 Å (O–H···O 167°)"}, "lowest_mixture_of_other_formulas": [{"formula": "C3H6N6", "space_group": "P2_1/c", "share_of_atoms": 0.481, "formation_energy_eV_per_atom": -0.23}, {"formula": "NH4CH2O2N", "space_group": "Ibam", "share_of_atoms": 0.211, "formation_energy_eV_per_atom": -0.731, "structure_is_from": "the Materials Project"}, {"formula": "TbFeO3", "space_group": "Pnma", "share_of_atoms": 0.192, "formation_energy_eV_per_atom": -2.895, "structure_is_from": "the Materials Project"}, {"formula": "C", "share_of_atoms": 0.115}], "energy_above_that_mixture_meV_per_atom": 261}, "notes_on_the_results": {"notes": ["The formation energy is relative to hcp Tb (taken without spin, though weak 5d moments would lower that metal by about 20 meV per atom in r²SCAN with 4f frozen), ferromagnetic bcc Fe, graphite, O₂ molecules, N₂ molecules and H₂ molecules.", "The magnetic order is undecided, since the lowest states are too close to rank with confidence.", "The gap depends on the order: in r²SCAN+rVV10 and on the same k-points, another state, with a net moment of 1.0 μB per formula unit, has a gap that is 0.12 eV narrower.", "The band gap is indirect, from the zone-boundary point k = (0, 1, 0) to Γ. The least direct gap lies at the zone-boundary point k = (0, 1, 0). Here k is in the reciprocal axes of the conventional cell."]}, "run_times": {"relaxation_and_ground_state": ["The learned potential PET-OMat, first guess at the structure, which DFT may not use (52 atoms): 12 s on 4 vCPUs (AMD EPYC).", "Our DFT code, r²SCAN+rVV10 single point, 15 runs: from 8 s (52 atoms, 24 k-points, light settings) to 41 s (104 atoms, 12 k-points, spin-polarised, light settings) on 16 vCPUs (AMD EPYC), summing to 6.2 min.", "Our DFT code, r²SCAN+rVV10 relaxation, 3 runs (52 atoms, spin-polarised): from 34 s (75 k-points, 2 steps) to 84 s (32 k-points, 9 steps) on 16 vCPUs (AMD EPYC), summing to 2.6 min.", "Our DFT code, r²SCAN+rVV10 single point with band energies, 2 runs (52 atoms, 75 k-points, spin-polarised): 48 s (bands at 10 k-points) and 79 s (bands at 75 k-points) on 16 vCPUs (AMD EPYC).", "Together these used 2.9 vCPU-hours."]}}